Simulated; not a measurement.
{"formula": "TaMoC", "space_group": "P4/nmm", "property": "surface energy and work function", "of": {"face": "(1 0 0)", "termination": "TaMoC, with TaMoC at 1.58 Å beneath it as cut"}, "method": {"name": "r²SCAN on a slab", "program": "dft", "known_error": "In our r²SCAN tests, work functions were 0.2 eV too low on average and up to 0.7 (37 faces of 16 crystals), and five elements' mean surface energies within 21% of measurement; compounds' are untested."}, "notes": ["The surface stress is rough: in our test on one face of a metal, it went from 0.8 to 1.9 N/m with the mesh and the thickness.", "The slab is bare and stoichiometric. A learned potential (PET-OMat) chose its cut and starting positions, from which r²SCAN relaxed it. A reconstruction may have been missed, and no other thickness was tried.", "The values leave out spin–orbit coupling."], "structure": {"origin_choice": 2, "cell": {"a": 3.168, "c": 7.684}, "sites": [["Ta", "2c", 0.25, 0.25, 0.1437], ["Mo", "2c", 0.25, 0.25, 0.587], ["C", "2c", 0.25, 0.25, 0.8627]], "relaxed_in": "r²SCAN", "starting_structure": "a guess, made by putting other elements into another crystal's structure, and relaxing or resizing it with learned potentials", "slab": {"atoms": 30, "thickness_A": 15.8, "surface_cell": {"a": 3.17, "b": 7.68, "gamma": 90.0}}}, "values": {"surface_energy_J_per_m2": 3.32, "work_function_eV": 3.86, "tensile_surface_stress_averaged_over_directions_N_per_m": 2.7, "outer_atoms_move_out_from_slab_middle_A": {"Ta": -0.19, "Mo": -0.01, "C": -0.05}}, "ground_state": {"method": "r²SCAN", "program": "dft", "energy_above_hull_meV_per_atom": 3, "magnetic_order": "none"}, "notes_on_the_results": {"notes": ["The cut breaks 16.4 Mo–Mo (2.61 to 3.17 Å), 16.4 Ta–C (2.24 Å), 16.4 Ta–Mo (3.05 Å) and 16.4 Ta–Ta (3.15 to 3.17 Å) bonds per nm², for the two new faces together.", "Another cut of this face gives 3.16 J/m²."]}, "run_times": {"this_property": ["The learned potential PET-OMat, first guess at the structure, which DFT may not use (6 atoms): 7 s on 4 vCPUs (Intel Xeon).", "The learned potential PET-OMat, screening and relaxations of candidate slabs, 3 runs (at most 112 atoms): from 26 s (1 face) to 2.3 min (14 faces) on 16 vCPUs (AMD EPYC), summing to 3.4 min.", "r²SCAN relaxation in a fixed cell, 4 runs (cell with vacuum): from 10 s (12 atoms, 144 k-points, 6 steps) to 92 s (60 atoms, 30 k-points, 6 steps) on 16 vCPUs (AMD EPYC), summing to 2.7 min.", "r²SCAN single point, 4 runs: from 21 s (12 atoms, 1,512 k-points) to 2.3 min (60 atoms, 72 k-points, cell with vacuum) on 16 vCPUs (AMD EPYC), summing to 3.8 min.", "r²SCAN single point, 4 runs: from 19 s (6 atoms, 2,916 k-points) to 54 s (6 atoms, 3,016 k-points) on 4 vCPUs (AMD EPYC), summing to 2.2 min.", "Together these used 2.8 vCPU-hours.", "These runs were for 4 cuts of its faces together."]}}